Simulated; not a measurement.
{"material": "amorphous Ti₀.₇Sc₀.₃O₁.₈₅ on GaN", "family": "amorphous insulators on GaN and silicon carbide", "design": {"channel": "GaN", "host": "Ti", "guest": "Sc", "share": 0.3, "nitrogen": 0}, "what": "one periodic stack of amorphous Ti₀.₇Sc₀.₃O₁.₈₅ and GaN(0001), with two interfaces", "formula": "Ga120Sc12Ti28H18N120O83", "method": "Quenched from the melt with the learned potential PET-MAD, and partly relaxed in r²SCAN with the channel's inner planes held. The barriers use this stack's line-up, HSE06 edges for the channel, and dielectric-dependent PBE0 edges for the vibrating glass. The channel is two mirrored halves, whose backs are capped with hydrogen and face each other across a gap.", "check_against_measurements": {"summary": "Barriers for holes were compared with 18 photoemission values from three groups, mostly of simple oxides on GaN. A change of insulator within one group's values was 0.63 eV off, against 1.03 eV for predicting no change, but among the metal oxides alone it was hardly better than predicting no change. Barriers for electrons failed the same check (1.6 eV off, no better than no change), and oxynitrides, the interface's own dipole and the other properties are unchecked.", "properties": {"barrier for holes": {"bar": "missed, with an error in a change of 0.63 eV, where 0.5 was allowed and predicting no change gives 1.03", "least_change_taken_as_resolved": "0.65 eV"}}, "failed": {"barrier for electrons": "an error in a change of 1.63 eV, against a bar of 0.50 and 1.60 for predicting no change"}}, "known_limit": "Against 12 measured cases on GaN and SiC, ten of this method's conduction edges were within about 0.8 eV, as often high as low. MgO's was about 3 eV too low, and that of an oxide of Al and Ti 1.5 eV too high. So a change in the barrier for electrons between insulators was no better than predicting none.", "caveats": ["By our own rule, a cell is partly crystallised if its cations' strongest Bragg peak is over half a perfect crystal's. Glassy ones have 0.15 to 0.4 of it, and some lie between.", "The hybrid's gaps of these glasses can miss those of real films by about 2 eV either way. Silica's is 9.9 eV against a measured 8.9 (Afanas'ev and Stesmans, 2000), and MgO's barriers on GaN are 2.3 eV for holes and 0.1 for electrons, against a measured 1.2 and 2.8 (Supardan and colleagues, 2019)."], "against_photoemission": "This very pair wasn't compared. In the check's TiO₂ on GaN, the insulator's conduction edge over the channel's valence edge is 0.53 eV above one group's measured value, and the barrier for holes is 0.34 eV above one group's measured value. This design may miss by another amount.", "quench_ps": 13.8, "partly_crystallised": false, "strongest_bragg_peak_of_the_cations": 0.242, "barriers_ev": {"electrons": 1.13, "holes": 0.595}, "r2scan_gap_at_one_k_point_ev": 2.405, "largest_force_left_ev_angstrom": 0.103, "structure_from_learned_potential": {"lattice_angstrom": [[9.567, 5.524, 0.0], [-9.567, 5.524, 0.0], [0.0, 0.0, 45.969]], "sites_fractional": [["Ga", 0.9968, 0.4952, 0.6121], ["Ga", 0.1669, 0.8356, 0.613], ["Ga", 0.9937, 0.9984, 0.6093], ["Ga", 0.1636, 0.3304, 0.6095], ["Ga", 0.3319, 0.6622, 0.6089], ["Ga", 0.3316, 0.1682, 0.6098], ["Ga", 0.4966, 0.4995, 0.6094], ["Ga", 0.6649, 0.832, 0.6091], ["Ga", 0.4977, 0.9983, 0.6075], ["Ga", 0.6637, 0.3324, 0.6113], ["Ga", 0.8296, 0.664, 0.6103], ["Ga", 0.8324, 0.1664, 0.6104], ["N", 0.1638, 0.6664, 0.5987], ["N", 0.3306, 0.9996, 0.5963], ["N", 0.1621, 0.1643, 0.5958], ["N", 0.3302, 0.4959, 0.5953], ["N", 0.497, 0.8302, 0.5952], ["N", 0.4991, 0.3332, 0.5962], ["N", 0.6642, 0.6655, 0.5959], ["N", 0.8298, 0.0, 0.5957], ["N", 0.6666, 0.1684, 0.5967], ["N", 0.8321, 0.4974, 0.5971], ["N", 0.9975, 0.8307, 0.5974], ["N", 0.9981, 0.3316, 0.5961], ["Ga", 0.1657, 0.6669, 0.5548], ["Ga", 0.3322, 0.9996, 0.5539], ["Ga", 0.1661, 0.1666, 0.5536], ["Ga", 0.3331, 0.4992, 0.5533], ["Ga", 0.4998, 0.8327, 0.5532], ["Ga", 0.5001, 0.3332, 0.5539], ["Ga", 0.6664, 0.6664, 0.5537], ["Ga", 0.8331, 0.0003, 0.5535], ["Ga", 0.6674, 0.1678, 0.5539], ["Ga", 0.8333, 0.4993, 0.5544], ["Ga", 0.0001, 0.8328, 0.5544], ["Ga", 0.9999, 0.3334, 0.5539], ["N", 0.0, 0.5, 0.5399], ["N", 0.1667, 0.8333, 0.5399], ["N", 0.0, 0.0, 0.5399], ["N", 0.1667, 0.3333, 0.5399], ["N", 0.3333, 0.6667, 0.5399], ["N", 0.3333, 0.1667, 0.5399], ["N", 0.5, 0.5, 0.5399], ["N", 0.6667, 0.8333, 0.5399], ["N", 0.5, 0.0, 0.5399], ["N", 0.6667, 0.3333, 0.5399], ["N", 0.8333, 0.6667, 0.5399], ["N", 0.8333, 0.1667, 0.5399], ["Ga", 0.0, 0.5, 0.4974], ["Ga", 0.1667, 0.8333, 0.4974], ["Ga", 0.0, 0.0, 0.4974], ["Ga", 0.1667, 0.3333, 0.4974], ["Ga", 0.3333, 0.6667, 0.4974], ["Ga", 0.3333, 0.1667, 0.4974], ["Ga", 0.5, 0.5, 0.4974], ["Ga", 0.6667, 0.8333, 0.4974], ["Ga", 0.5, 0.0, 0.4974], ["Ga", 0.6667, 0.3333, 0.4974], ["Ga", 0.8333, 0.6667, 0.4974], ["Ga", 0.8333, 0.1667, 0.4974], ["N", 0.1667, 0.6667, 0.4834], ["N", 0.3333, 1.0, 0.4834], ["N", 0.1667, 0.1667, 0.4834], ["N", 0.3333, 0.5, 0.4834], ["N", 0.5, 0.8333, 0.4834], ["N", 0.5, 0.3333, 0.4834], ["N", 0.6667, 0.6667, 0.4834], ["N", 0.8333, 1.0, 0.4834], ["N", 0.6667, 0.1667, 0.4834], ["N", 0.8333, 0.5, 0.4834], ["N", 0.0, 0.8333, 0.4834], ["N", 1.0, 0.3333, 0.4834], ["Ga", 0.1667, 0.6667, 0.4409], ["Ga", 0.3333, 1.0, 0.4409], ["Ga", 0.1667, 0.1667, 0.4409], ["Ga", 0.3333, 0.5, 0.4409], ["Ga", 0.5, 0.8333, 0.4409], ["Ga", 0.5, 0.3333, 0.4409], ["Ga", 0.6667, 0.6667, 0.4409], ["Ga", 0.8333, 1.0, 0.4409], ["Ga", 0.6667, 0.1667, 0.4409], ["Ga", 0.8333, 0.5, 0.4409], ["Ga", 0.0, 0.8333, 0.4409], ["Ga", 1.0, 0.3333, 0.4409], ["N", 0.0, 0.5, 0.4269], ["N", 0.1667, 0.8333, 0.4269], ["N", 0.0, 0.0, 0.4269], ["N", 0.1667, 0.3333, 0.4269], ["N", 0.3333, 0.6667, 0.4269], ["N", 0.3333, 0.1667, 0.4269], ["N", 0.5, 0.5, 0.4269], ["N", 0.6667, 0.8333, 0.4269], ["N", 0.5, 0.0, 0.4269], ["N", 0.6667, 0.3333, 0.4269], ["N", 0.8333, 0.6667, 0.4269], ["N", 0.8333, 0.1667, 0.4269], ["Ga", 0.0, 0.5, 0.3844], ["Ga", 0.1667, 0.8333, 0.3844], ["Ga", 0.0, 0.0, 0.3844], ["Ga", 0.1667, 0.3333, 0.3844], ["Ga", 0.3333, 0.6667, 0.3844], ["Ga", 0.3333, 0.1667, 0.3844], ["Ga", 0.5, 0.5, 0.3844], ["Ga", 0.6667, 0.8333, 0.3844], ["Ga", 0.5, 0.0, 0.3844], ["Ga", 0.6667, 0.3333, 0.3844], ["Ga", 0.8333, 0.6667, 0.3844], ["Ga", 0.8333, 0.1667, 0.3844], ["N", 0.1667, 0.6667, 0.3704], ["N", 0.3333, 1.0, 0.3704], ["N", 0.1667, 0.1667, 0.3704], ["N", 0.3333, 0.5, 0.3704], ["N", 0.5, 0.8333, 0.3704], ["N", 0.5, 0.3333, 0.3704], ["N", 0.6667, 0.6667, 0.3704], ["N", 0.8333, 1.0, 0.3704], ["N", 0.6667, 0.1667, 0.3704], ["N", 0.8333, 0.5, 0.3704], ["N", 0.0, 0.8333, 0.3704], ["N", 1.0, 0.3333, 0.3704], ["H", 0.3333, 1.0, 0.3483], ["H", 0.1667, 0.1667, 0.3483], ["H", 0.3333, 0.5, 0.3483], ["H", 0.5, 0.8333, 0.3483], ["H", 0.6667, 0.6667, 0.3483], ["H", 0.6667, 0.1667, 0.3483], ["H", 0.8333, 0.5, 0.3483], ["H", 0.0, 0.8333, 0.3483], ["H", 1.0, 0.3333, 0.3483], ["Ga", 0.0026, 0.5029, 0.0004], ["Ga", 0.166, 0.8338, 0.0001], ["Ga", 0.9995, 0.9961, 0.0006], ["Ga", 0.169, 0.3373, 0.0013], ["Ga", 0.3354, 0.6697, 0.0022], ["Ga", 0.3323, 0.1668, 0.0007], ["Ga", 0.4994, 0.5016, 0.9978], ["Ga", 0.6641, 0.8321, 0.9978], ["Ga", 0.499, 0.9989, 0.0023], ["Ga", 0.6669, 0.3358, 0.0011], ["Ga", 0.8359, 0.6688, 0.9988], ["Ga", 0.8325, 0.1677, 0.0001], ["N", 0.1674, 0.6682, 0.0149], ["N", 0.332, 0.0002, 0.0144], ["N", 0.1649, 0.1666, 0.0141], ["N", 0.3359, 0.5026, 0.0145], ["N", 0.5032, 0.8352, 0.0149], ["N", 0.4988, 0.3358, 0.0137], ["N", 0.6678, 0.6672, 0.0125], ["N", 0.832, 0.9986, 0.0125], ["N", 0.6663, 0.168, 0.0145], ["N", 0.8345, 0.5021, 0.0137], ["N", 0.9988, 0.8312, 0.0147], ["N", 0.0001, 0.3345, 0.0137], ["Ga", 0.1667, 0.6671, 0.0568], ["Ga", 0.3327, 0.9998, 0.0567], ["Ga", 0.1663, 0.1664, 0.0565], ["Ga", 0.3344, 0.5004, 0.0567], ["Ga", 0.5012, 0.8335, 0.0569], ["Ga", 0.4999, 0.3344, 0.0562], ["Ga", 0.6669, 0.6668, 0.0555], ["Ga", 0.8327, 0.9991, 0.0558], ["Ga", 0.667, 0.1671, 0.0568], ["Ga", 0.8338, 0.5009, 0.0563], ["Ga", 0.9996, 0.8326, 0.0567], ["Ga", 0.0001, 0.3337, 0.0564], ["N", 0.0, 0.5, 0.0704], ["N", 0.1667, 0.8333, 0.0704], ["N", 0.0, 0.0, 0.0704], ["N", 0.1667, 0.3333, 0.0704], ["N", 0.3333, 0.6667, 0.0704], ["N", 0.3333, 0.1667, 0.0704], ["N", 0.5, 0.5, 0.0704], ["N", 0.6667, 0.8333, 0.0704], ["N", 0.5, 0.0, 0.0704], ["N", 0.6667, 0.3333, 0.0704], ["N", 0.8333, 0.6667, 0.0704], ["N", 0.8333, 0.1667, 0.0704], ["Ga", 0.0, 0.5, 0.113], ["Ga", 0.1667, 0.8333, 0.113], ["Ga", 0.0, 0.0, 0.113], ["Ga", 0.1667, 0.3333, 0.113], ["Ga", 0.3333, 0.6667, 0.113], ["Ga", 0.3333, 0.1667, 0.113], ["Ga", 0.5, 0.5, 0.113], ["Ga", 0.6667, 0.8333, 0.113], ["Ga", 0.5, 0.0, 0.113], ["Ga", 0.6667, 0.3333, 0.113], ["Ga", 0.8333, 0.6667, 0.113], ["Ga", 0.8333, 0.1667, 0.113], ["N", 0.1667, 0.6667, 0.1269], ["N", 0.3333, 1.0, 0.1269], ["N", 0.1667, 0.1667, 0.1269], ["N", 0.3333, 0.5, 0.1269], ["N", 0.5, 0.8333, 0.1269], ["N", 0.5, 0.3333, 0.1269], ["N", 0.6667, 0.6667, 0.1269], ["N", 0.8333, 1.0, 0.1269], ["N", 0.6667, 0.1667, 0.1269], ["N", 0.8333, 0.5, 0.1269], ["N", 0.0, 0.8333, 0.1269], ["N", 1.0, 0.3333, 0.1269], ["Ga", 0.1667, 0.6667, 0.1695], ["Ga", 0.3333, 1.0, 0.1695], ["Ga", 0.1667, 0.1667, 0.1695], ["Ga", 0.3333, 0.5, 0.1695], ["Ga", 0.5, 0.8333, 0.1695], ["Ga", 0.5, 0.3333, 0.1695], ["Ga", 0.6667, 0.6667, 0.1695], ["Ga", 0.8333, 1.0, 0.1695], ["Ga", 0.6667, 0.1667, 0.1695], ["Ga", 0.8333, 0.5, 0.1695], ["Ga", 0.0, 0.8333, 0.1695], ["Ga", 1.0, 0.3333, 0.1695], ["N", 0.0, 0.5, 0.1834], ["N", 0.1667, 0.8333, 0.1834], ["N", 0.0, 0.0, 0.1834], ["N", 0.1667, 0.3333, 0.1834], ["N", 0.3333, 0.6667, 0.1834], ["N", 0.3333, 0.1667, 0.1834], ["N", 0.5, 0.5, 0.1834], ["N", 0.6667, 0.8333, 0.1834], ["N", 0.5, 0.0, 0.1834], ["N", 0.6667, 0.3333, 0.1834], ["N", 0.8333, 0.6667, 0.1834], ["N", 0.8333, 0.1667, 0.1834], ["Ga", 0.0, 0.5, 0.226], ["Ga", 0.1667, 0.8333, 0.226], ["Ga", 0.0, 0.0, 0.226], ["Ga", 0.1667, 0.3333, 0.226], ["Ga", 0.3333, 0.6667, 0.226], ["Ga", 0.3333, 0.1667, 0.226], ["Ga", 0.5, 0.5, 0.226], ["Ga", 0.6667, 0.8333, 0.226], ["Ga", 0.5, 0.0, 0.226], ["Ga", 0.6667, 0.3333, 0.226], ["Ga", 0.8333, 0.6667, 0.226], ["Ga", 0.8333, 0.1667, 0.226], ["N", 0.1667, 0.6667, 0.2399], ["N", 0.3333, 1.0, 0.2399], ["N", 0.1667, 0.1667, 0.2399], ["N", 0.3333, 0.5, 0.2399], ["N", 0.5, 0.8333, 0.2399], ["N", 0.5, 0.3333, 0.2399], ["N", 0.6667, 0.6667, 0.2399], ["N", 0.8333, 1.0, 0.2399], ["N", 0.6667, 0.1667, 0.2399], ["N", 0.8333, 0.5, 0.2399], ["N", 0.0, 0.8333, 0.2399], ["N", 1.0, 0.3333, 0.2399], ["H", 0.3333, 1.0, 0.2621], ["H", 0.1667, 0.1667, 0.2621], ["H", 0.3333, 0.5, 0.2621], ["H", 0.5, 0.8333, 0.2621], ["H", 0.6667, 0.6667, 0.2621], ["H", 0.6667, 0.1667, 0.2621], ["H", 0.8333, 0.5, 0.2621], ["H", 0.0, 0.8333, 0.2621], ["H", 1.0, 0.3333, 0.2621], ["O", 0.8701, 0.8334, 0.9114], ["O", 0.3781, 0.1683, 0.8329], ["O", 0.7858, 0.8343, 0.7067], ["Ti", 0.0464, 0.6489, 0.7534], ["Sc", 0.315, 0.1632, 0.874], ["Ti", 0.3295, 0.4745, 0.9336], ["O", 0.0924, 0.7048, 0.7151], ["O", 0.5427, 0.3774, 0.8012], ["Ti", 0.0239, 0.1927, 0.7392], ["O", 0.6394, 0.3281, 0.6526], ["O", 0.1103, 0.5937, 0.7864], ["O", 0.3147, 0.9129, 0.7411], ["Sc", 0.4878, 0.8729, 0.7282], ["Sc", 0.1686, 0.1669, 0.94], ["O", 0.3395, 0.6812, 0.7506], ["O", 0.6402, 0.0021, 0.9156], ["O", 0.4783, 0.5282, 0.7494], ["Ti", 0.7293, 0.8467, 0.8338], ["O", 0.3154, 0.4612, 0.8585], ["O", 0.1967, 0.3438, 0.9616], ["O", 0.794, 0.3131, 0.9115], ["O", 0.8411, 0.6737, 0.9575], ["O", 0.1343, 0.0053, 0.9089], ["O", 0.4908, 0.4901, 0.6505], ["Ti", 0.3956, 0.0017, 0.826], ["O", 0.6342, 0.9741, 0.6934], ["O", 0.4968, 0.5198, 0.9576], ["Sc", 0.6738, 0.6727, 0.9314], ["Sc", 0.8249, 0.9849, 0.678], ["Sc", 0.9837, 0.3697, 0.7897], ["O", 0.4423, 0.0976, 0.701], ["O", 0.5073, 0.9869, 0.6473], ["O", 0.9804, 0.1763, 0.6999], ["Ti", 0.4244, 0.6294, 0.8718], ["O", 0.302, 0.9691, 0.8634], ["O", 0.8281, 0.1759, 0.9604], ["Ti", 0.473, 0.7653, 0.7876], ["Ti", 0.646, 0.4934, 0.6673], ["Sc", 0.6094, 0.1477, 0.678], ["O", 0.8243, 0.9649, 0.8641], ["O", 0.1042, 0.4475, 0.8294], ["O", 0.0253, 0.9831, 0.9611], ["Ti", 0.5018, 0.8604, 0.9373], ["Ti", 0.3012, 0.5191, 0.733], ["Sc", 0.834, 0.4838, 0.936], ["O", 0.2771, 0.3175, 0.8098], ["O", 0.8606, 0.8459, 0.8111], ["O", 0.1716, 0.0195, 0.797], ["O", 0.4904, 0.2018, 0.9005], ["O", 0.3676, 0.6546, 0.6484], ["O", 0.8385, 0.1674, 0.6514], ["O", 0.1489, 0.8172, 0.9605], ["O", 0.591, 0.0733, 0.7455], ["Ti", 0.9526, 0.3201, 0.6759], ["Ti", 0.4464, 0.1094, 0.7425], ["O", 0.1179, 0.1486, 0.8629], ["O", 0.4864, 0.6488, 0.911], ["Ti", 0.6266, 0.3703, 0.8824], ["O", 0.6353, 0.5319, 0.706], ["O", 0.5707, 0.0936, 0.834], ["O", 0.4902, 0.3827, 0.8657], ["O", 0.4916, 0.6888, 0.7008], ["Ti", 0.5013, 0.8329, 0.6666], ["Ti", 0.4738, 0.385, 0.7303], ["O", 0.4499, 0.1123, 0.7876], ["Ti", 0.0206, 0.8417, 0.9345], ["Ti", 0.133, 0.2916, 0.8345], ["Ti", 0.8094, 0.1622, 0.9227], ["Sc", 0.7571, 0.2819, 0.7436], ["O", 0.1016, 0.6998, 0.8425], ["O", 0.4956, 0.9961, 0.9615], ["O", 0.1645, 0.3732, 0.7532], ["O", 0.8934, 0.2157, 0.7552], ["O", 0.4107, 0.6087, 0.8053], ["O", 0.3438, 0.219, 0.7519], ["Ti", 0.9966, 0.9148, 0.7826], ["Ti", 0.634, 0.7053, 0.7236], ["O", 0.9862, 0.9991, 0.6501], ["O", 0.6359, 0.8169, 0.9575], ["O", 0.3391, 0.8139, 0.9165], ["O", 0.9959, 0.207, 0.8103], ["O", 0.3022, 0.3265, 0.9133], ["O", 0.9957, 0.0314, 0.755], ["Ti", 0.1987, 0.6447, 0.8231], ["O", 0.7131, 0.3701, 0.8485], ["O", 0.9671, 0.1374, 0.9135], ["O", 0.158, 0.9925, 0.7026], ["O", 0.1959, 0.4966, 0.6984], ["O", 0.6675, 0.8481, 0.649], ["O", 0.3052, 0.1662, 0.6489], ["O", 0.9772, 0.7577, 0.7663], ["O", 0.6651, 0.3386, 0.9608], ["Ti", 0.1553, 0.0216, 0.6649], ["O", 0.7729, 0.3094, 0.7922], ["O", 0.1699, 0.8702, 0.653], ["O", 0.203, 0.5305, 0.9179], ["O", 0.354, 0.8265, 0.8056], ["O", 0.0118, 0.5231, 0.9601], ["O", 0.3307, 0.7149, 0.8594], ["Sc", 0.2093, 0.7832, 0.8797], ["O", 0.3597, 0.8198, 0.6915], ["Ti", 0.3309, 0.1929, 0.7934], ["Ti", 0.6284, 0.2758, 0.815], ["Sc", 0.4674, 0.4724, 0.8265], ["O", 0.3375, 0.6872, 0.9623], ["O", 0.9179, 0.4757, 0.7485], ["Ti", 0.1784, 0.6572, 0.9387], ["O", 0.3499, 0.3905, 0.7035], ["O", 0.5919, 0.3094, 0.7367], ["O", 0.3366, 0.1643, 0.9602], ["O", 0.5886, 0.6743, 0.8503], ["O", 0.9807, 0.4561, 0.6513], ["O", 0.6263, 0.8847, 0.8105], ["O", 0.1705, 0.3529, 0.6499], ["Sc", 0.5031, 0.1705, 0.9418], ["Ti", 0.9695, 0.0135, 0.8883], ["O", 0.7051, 0.5184, 0.9092], ["Ti", 0.2312, 0.8699, 0.7044], ["Ti", 0.3111, 0.4818, 0.6715], ["O", 0.6035, 0.808, 0.7532], ["O", 0.8032, 0.2894, 0.6983], ["O", 0.7895, 0.6292, 0.6496], ["O", 0.0523, 0.6978, 0.9134]]}, "structure_after_r2scan": {"lattice_angstrom": [[9.567, 5.524, 0.0], [-9.567, 5.524, 0.0], [0.0, 0.0, 45.969]], "sites_fractional": [["Ga", 0.9977, 0.4958, 0.6122], ["Ga", 0.1673, 0.8361, 0.6125], ["Ga", 0.9946, 0.9992, 0.6093], ["Ga", 0.1648, 0.3315, 0.6099], ["Ga", 0.3333, 0.6632, 0.6091], ["Ga", 0.3321, 0.1683, 0.6099], ["Ga", 0.4976, 0.4998, 0.6096], ["Ga", 0.6659, 0.8329, 0.6091], ["Ga", 0.4985, 0.999, 0.6078], ["Ga", 0.6644, 0.3332, 0.6113], ["Ga", 0.8305, 0.6645, 0.6104], ["Ga", 0.8333, 0.1671, 0.6106], ["N", 0.1648, 0.6666, 0.5986], ["N", 0.3316, 0.0001, 0.5961], ["N", 0.1629, 0.1653, 0.5959], ["N", 0.3313, 0.4967, 0.5955], ["N", 0.498, 0.8311, 0.5952], ["N", 0.4996, 0.3337, 0.5963], ["N", 0.6648, 0.666, 0.596], ["N", 0.8308, 0.0009, 0.5958], ["N", 0.6674, 0.1691, 0.5968], ["N", 0.833, 0.498, 0.5971], ["N", 0.9981, 0.8315, 0.5972], ["N", 0.9991, 0.3322, 0.5962], ["Ga", 0.1659, 0.6668, 0.5549], ["Ga", 0.3324, 0.9998, 0.5539], ["Ga", 0.1662, 0.1668, 0.5538], ["Ga", 0.3331, 0.4992, 0.5535], ["Ga", 0.4999, 0.8328, 0.5533], ["Ga", 0.5002, 0.3333, 0.554], ["Ga", 0.6665, 0.6665, 0.5538], ["Ga", 0.8332, 0.0006, 0.5536], ["Ga", 0.6675, 0.1678, 0.554], ["Ga", 0.8334, 0.4995, 0.5545], ["Ga", 0.9999, 0.8328, 0.5544], ["Ga", 1.0, 0.3333, 0.5541], ["N", 0.0, 0.5, 0.5399], ["N", 0.1667, 0.8333, 0.5399], ["N", 0.0, 0.0, 0.5399], ["N", 0.1667, 0.3333, 0.5399], ["N", 0.3333, 0.6667, 0.5399], ["N", 0.3333, 0.1667, 0.5399], ["N", 0.5, 0.5, 0.5399], ["N", 0.6667, 0.8333, 0.5399], ["N", 0.5, 0.0, 0.5399], ["N", 0.6667, 0.3333, 0.5399], ["N", 0.8333, 0.6667, 0.5399], ["N", 0.8333, 0.1667, 0.5399], ["Ga", 0.0, 0.5, 0.4974], ["Ga", 0.1667, 0.8333, 0.4974], ["Ga", 0.0, 0.0, 0.4974], ["Ga", 0.1667, 0.3333, 0.4974], ["Ga", 0.3333, 0.6667, 0.4974], ["Ga", 0.3333, 0.1667, 0.4974], ["Ga", 0.5, 0.5, 0.4974], ["Ga", 0.6667, 0.8333, 0.4974], ["Ga", 0.5, 0.0, 0.4974], ["Ga", 0.6667, 0.3333, 0.4974], ["Ga", 0.8333, 0.6667, 0.4974], ["Ga", 0.8333, 0.1667, 0.4974], ["N", 0.1667, 0.6667, 0.4834], ["N", 0.3333, 1.0, 0.4834], ["N", 0.1667, 0.1667, 0.4834], ["N", 0.3333, 0.5, 0.4834], ["N", 0.5, 0.8333, 0.4834], ["N", 0.5, 0.3333, 0.4834], ["N", 0.6667, 0.6667, 0.4834], ["N", 0.8333, 1.0, 0.4834], ["N", 0.6667, 0.1667, 0.4834], ["N", 0.8333, 0.5, 0.4834], ["N", 0.0, 0.8333, 0.4834], ["N", 1.0, 0.3333, 0.4834], ["Ga", 0.1667, 0.6667, 0.4409], ["Ga", 0.3333, 1.0, 0.4409], ["Ga", 0.1667, 0.1667, 0.4409], ["Ga", 0.3333, 0.5, 0.4409], ["Ga", 0.5, 0.8333, 0.4409], ["Ga", 0.5, 0.3333, 0.4409], ["Ga", 0.6667, 0.6667, 0.4409], ["Ga", 0.8333, 1.0, 0.4409], ["Ga", 0.6667, 0.1667, 0.4409], ["Ga", 0.8333, 0.5, 0.4409], ["Ga", 0.0, 0.8333, 0.4409], ["Ga", 1.0, 0.3333, 0.4409], ["N", 0.0, 0.5, 0.4269], ["N", 0.1667, 0.8333, 0.4269], ["N", 0.0, 0.0, 0.4269], ["N", 0.1667, 0.3333, 0.4269], ["N", 0.3333, 0.6667, 0.4269], ["N", 0.3333, 0.1667, 0.4269], ["N", 0.5, 0.5, 0.4269], ["N", 0.6667, 0.8333, 0.4269], ["N", 0.5, 0.0, 0.4269], ["N", 0.6667, 0.3333, 0.4269], ["N", 0.8333, 0.6667, 0.4269], ["N", 0.8333, 0.1667, 0.4269], ["Ga", 0.0, 0.5, 0.3844], ["Ga", 0.1667, 0.8333, 0.3844], ["Ga", 0.0, 0.0, 0.3844], ["Ga", 0.1667, 0.3333, 0.3844], ["Ga", 0.3333, 0.6667, 0.3844], ["Ga", 0.3333, 0.1667, 0.3844], ["Ga", 0.5, 0.5, 0.3844], ["Ga", 0.6667, 0.8333, 0.3844], ["Ga", 0.5, 0.0, 0.3844], ["Ga", 0.6667, 0.3333, 0.3844], ["Ga", 0.8333, 0.6667, 0.3844], ["Ga", 0.8333, 0.1667, 0.3844], ["N", 0.1667, 0.6667, 0.3704], ["N", 0.3333, 1.0, 0.3704], ["N", 0.1667, 0.1667, 0.3704], ["N", 0.3333, 0.5, 0.3704], ["N", 0.5, 0.8333, 0.3704], ["N", 0.5, 0.3333, 0.3704], ["N", 0.6667, 0.6667, 0.3704], ["N", 0.8333, 1.0, 0.3704], ["N", 0.6667, 0.1667, 0.3704], ["N", 0.8333, 0.5, 0.3704], ["N", 0.0, 0.8333, 0.3704], ["N", 1.0, 0.3333, 0.3704], ["H", 0.3333, 1.0, 0.3483], ["H", 0.1667, 0.1667, 0.3483], ["H", 0.3333, 0.5, 0.3483], ["H", 0.5, 0.8333, 0.3483], ["H", 0.6667, 0.6667, 0.3483], ["H", 0.6667, 0.1667, 0.3483], ["H", 0.8333, 0.5, 0.3483], ["H", 0.0, 0.8333, 0.3483], ["H", 1.0, 0.3333, 0.3483], ["Ga", 0.0044, 0.503, 0.0004], ["Ga", 0.1676, 0.8339, 0.0002], ["Ga", 0.002, 0.9966, 0.0004], ["Ga", 0.171, 0.337, 0.0011], ["Ga", 0.3368, 0.67, 0.0023], ["Ga", 0.3351, 0.1672, 0.0006], ["Ga", 0.5012, 0.5021, 0.9979], ["Ga", 0.666, 0.8324, 0.998], ["Ga", 0.5009, 0.9991, 0.0022], ["Ga", 0.669, 0.3363, 0.0011], ["Ga", 0.8373, 0.6688, 0.9989], ["Ga", 0.8341, 0.1677, 0.0001], ["N", 0.1689, 0.6684, 0.0149], ["N", 0.334, 0.0003, 0.0144], ["N", 0.1675, 0.1669, 0.0139], ["N", 0.3375, 0.5029, 0.0144], ["N", 0.505, 0.8355, 0.0149], ["N", 0.5009, 0.3364, 0.0137], ["N", 0.6694, 0.6676, 0.0126], ["N", 0.8343, 0.9991, 0.0126], ["N", 0.668, 0.1682, 0.0144], ["N", 0.8367, 0.5026, 0.0137], ["N", 0.0005, 0.8315, 0.0147], ["N", 0.0021, 0.3345, 0.0136], ["Ga", 0.1667, 0.6671, 0.0568], ["Ga", 0.3329, 0.9998, 0.0566], ["Ga", 0.1667, 0.1665, 0.0564], ["Ga", 0.3345, 0.5004, 0.0566], ["Ga", 0.5013, 0.8337, 0.0569], ["Ga", 0.4999, 0.3343, 0.0562], ["Ga", 0.667, 0.6668, 0.0555], ["Ga", 0.833, 0.9993, 0.0557], ["Ga", 0.667, 0.1671, 0.0567], ["Ga", 0.834, 0.5011, 0.0563], ["Ga", 0.9997, 0.8325, 0.0566], ["Ga", 0.0003, 0.3337, 0.0563], ["N", 0.0, 0.5, 0.0704], ["N", 0.1667, 0.8333, 0.0704], ["N", 0.0, 0.0, 0.0704], ["N", 0.1667, 0.3333, 0.0704], ["N", 0.3333, 0.6667, 0.0704], ["N", 0.3333, 0.1667, 0.0704], ["N", 0.5, 0.5, 0.0704], ["N", 0.6667, 0.8333, 0.0704], ["N", 0.5, 0.0, 0.0704], ["N", 0.6667, 0.3333, 0.0704], ["N", 0.8333, 0.6667, 0.0704], ["N", 0.8333, 0.1667, 0.0704], ["Ga", 0.0, 0.5, 0.113], ["Ga", 0.1667, 0.8333, 0.113], ["Ga", 0.0, 0.0, 0.113], ["Ga", 0.1667, 0.3333, 0.113], ["Ga", 0.3333, 0.6667, 0.113], ["Ga", 0.3333, 0.1667, 0.113], ["Ga", 0.5, 0.5, 0.113], ["Ga", 0.6667, 0.8333, 0.113], ["Ga", 0.5, 0.0, 0.113], ["Ga", 0.6667, 0.3333, 0.113], ["Ga", 0.8333, 0.6667, 0.113], ["Ga", 0.8333, 0.1667, 0.113], ["N", 0.1667, 0.6667, 0.1269], ["N", 0.3333, 1.0, 0.1269], ["N", 0.1667, 0.1667, 0.1269], ["N", 0.3333, 0.5, 0.1269], ["N", 0.5, 0.8333, 0.1269], ["N", 0.5, 0.3333, 0.1269], ["N", 0.6667, 0.6667, 0.1269], ["N", 0.8333, 1.0, 0.1269], ["N", 0.6667, 0.1667, 0.1269], ["N", 0.8333, 0.5, 0.1269], ["N", 0.0, 0.8333, 0.1269], ["N", 1.0, 0.3333, 0.1269], ["Ga", 0.1667, 0.6667, 0.1695], ["Ga", 0.3333, 1.0, 0.1695], ["Ga", 0.1667, 0.1667, 0.1695], ["Ga", 0.3333, 0.5, 0.1695], ["Ga", 0.5, 0.8333, 0.1695], ["Ga", 0.5, 0.3333, 0.1695], ["Ga", 0.6667, 0.6667, 0.1695], ["Ga", 0.8333, 1.0, 0.1695], ["Ga", 0.6667, 0.1667, 0.1695], ["Ga", 0.8333, 0.5, 0.1695], ["Ga", 0.0, 0.8333, 0.1695], ["Ga", 1.0, 0.3333, 0.1695], ["N", 0.0, 0.5, 0.1834], ["N", 0.1667, 0.8333, 0.1834], ["N", 0.0, 0.0, 0.1834], ["N", 0.1667, 0.3333, 0.1834], ["N", 0.3333, 0.6667, 0.1834], ["N", 0.3333, 0.1667, 0.1834], ["N", 0.5, 0.5, 0.1834], ["N", 0.6667, 0.8333, 0.1834], ["N", 0.5, 0.0, 0.1834], ["N", 0.6667, 0.3333, 0.1834], ["N", 0.8333, 0.6667, 0.1834], ["N", 0.8333, 0.1667, 0.1834], ["Ga", 0.0, 0.5, 0.226], ["Ga", 0.1667, 0.8333, 0.226], ["Ga", 0.0, 0.0, 0.226], ["Ga", 0.1667, 0.3333, 0.226], ["Ga", 0.3333, 0.6667, 0.226], ["Ga", 0.3333, 0.1667, 0.226], ["Ga", 0.5, 0.5, 0.226], ["Ga", 0.6667, 0.8333, 0.226], ["Ga", 0.5, 0.0, 0.226], ["Ga", 0.6667, 0.3333, 0.226], ["Ga", 0.8333, 0.6667, 0.226], ["Ga", 0.8333, 0.1667, 0.226], ["N", 0.1667, 0.6667, 0.2399], ["N", 0.3333, 1.0, 0.2399], ["N", 0.1667, 0.1667, 0.2399], ["N", 0.3333, 0.5, 0.2399], ["N", 0.5, 0.8333, 0.2399], ["N", 0.5, 0.3333, 0.2399], ["N", 0.6667, 0.6667, 0.2399], ["N", 0.8333, 1.0, 0.2399], ["N", 0.6667, 0.1667, 0.2399], ["N", 0.8333, 0.5, 0.2399], ["N", 0.0, 0.8333, 0.2399], ["N", 1.0, 0.3333, 0.2399], ["H", 0.3333, 1.0, 0.2621], ["H", 0.1667, 0.1667, 0.2621], ["H", 0.3333, 0.5, 0.2621], ["H", 0.5, 0.8333, 0.2621], ["H", 0.6667, 0.6667, 0.2621], ["H", 0.6667, 0.1667, 0.2621], ["H", 0.8333, 0.5, 0.2621], ["H", 0.0, 0.8333, 0.2621], ["H", 1.0, 0.3333, 0.2621], ["O", 0.8759, 0.8339, 0.9115], ["O", 0.3839, 0.1635, 0.8328], ["O", 0.7899, 0.8361, 0.7062], ["Ti", 0.0564, 0.6491, 0.7541], ["Sc", 0.3215, 0.1589, 0.8741], ["Ti", 0.3345, 0.4742, 0.9335], ["O", 0.0983, 0.7045, 0.7157], ["O", 0.5515, 0.3786, 0.8019], ["Ti", 0.026, 0.1913, 0.739], ["O", 0.6421, 0.3299, 0.6524], ["O", 0.1193, 0.5925, 0.787], ["O", 0.3216, 0.9172, 0.7412], ["Sc", 0.4941, 0.8762, 0.7283], ["Sc", 0.1758, 0.1673, 0.9399], ["O", 0.3433, 0.6826, 0.7507], ["O", 0.6446, 0.0009, 0.9155], ["O", 0.4821, 0.5298, 0.7497], ["Ti", 0.7364, 0.8477, 0.8335], ["O", 0.3262, 0.466, 0.8592], ["O", 0.2011, 0.3421, 0.9615], ["O", 0.7978, 0.3109, 0.9118], ["O", 0.843, 0.6723, 0.9577], ["O", 0.1403, 0.0041, 0.9091], ["O", 0.4937, 0.4915, 0.6505], ["Ti", 0.4072, 0.0018, 0.8262], ["O", 0.6376, 0.9767, 0.6933], ["O", 0.5012, 0.5198, 0.9577], ["Sc", 0.6785, 0.6723, 0.9318], ["Sc", 0.8265, 0.9866, 0.678], ["Sc", 0.9932, 0.3697, 0.7898], ["O", 0.4494, 0.1057, 0.7014], ["O", 0.509, 0.9885, 0.6474], ["O", 0.9824, 0.1782, 0.6997], ["Ti", 0.4345, 0.6337, 0.8718], ["O", 0.3116, 0.968, 0.8635], ["O", 0.8296, 0.1726, 0.9604], ["Ti", 0.4766, 0.7631, 0.7875], ["Ti", 0.6488, 0.4951, 0.6673], ["Sc", 0.6136, 0.1503, 0.6779], ["O", 0.8307, 0.9666, 0.8638], ["O", 0.1114, 0.4456, 0.8299], ["O", 0.0307, 0.9846, 0.961], ["Ti", 0.5065, 0.86, 0.9375], ["Ti", 0.3041, 0.5186, 0.7337], ["Sc", 0.8379, 0.4827, 0.936], ["O", 0.2859, 0.3174, 0.8111], ["O", 0.8649, 0.8432, 0.8107], ["O", 0.1737, 0.0213, 0.7966], ["O", 0.4964, 0.201, 0.9005], ["O", 0.3693, 0.6563, 0.6485], ["O", 0.838, 0.1684, 0.6514], ["O", 0.1523, 0.8169, 0.9606], ["O", 0.5977, 0.0766, 0.7452], ["Ti", 0.9534, 0.3203, 0.676], ["Ti", 0.4538, 0.1141, 0.7426], ["O", 0.1253, 0.1475, 0.8633], ["O", 0.4924, 0.6498, 0.9112], ["Ti", 0.6317, 0.3701, 0.8825], ["O", 0.6379, 0.5339, 0.706], ["O", 0.5829, 0.0958, 0.8338], ["O", 0.4942, 0.3783, 0.8653], ["O", 0.4969, 0.6927, 0.7005], ["Ti", 0.5035, 0.8344, 0.6668], ["Ti", 0.4785, 0.3869, 0.7307], ["O", 0.4559, 0.1123, 0.7878], ["Ti", 0.0262, 0.8427, 0.9345], ["Ti", 0.1386, 0.2898, 0.8351], ["Ti", 0.814, 0.1604, 0.9226], ["Sc", 0.7632, 0.2838, 0.7443], ["O", 0.1051, 0.6963, 0.8431], ["O", 0.5005, 0.9967, 0.9616], ["O", 0.1659, 0.372, 0.7536], ["O", 0.8969, 0.2131, 0.7556], ["O", 0.4144, 0.6068, 0.8054], ["O", 0.3503, 0.2215, 0.7523], ["Ti", 0.0007, 0.914, 0.782], ["Ti", 0.6388, 0.707, 0.7233], ["O", 0.9868, 0.9999, 0.65], ["O", 0.6393, 0.8165, 0.9578], ["O", 0.3435, 0.8124, 0.9166], ["O", 0.0052, 0.2051, 0.8102], ["O", 0.3083, 0.3268, 0.9134], ["O", 0.9978, 0.0281, 0.754], ["Ti", 0.2043, 0.6427, 0.8239], ["O", 0.7225, 0.3711, 0.8493], ["O", 0.972, 0.137, 0.9133], ["O", 0.1613, 0.993, 0.7024], ["O", 0.2023, 0.501, 0.6989], ["O", 0.6691, 0.8502, 0.6489], ["O", 0.3063, 0.1646, 0.649], ["O", 0.985, 0.7572, 0.7666], ["O", 0.6703, 0.3389, 0.961], ["Ti", 0.1555, 0.0195, 0.6647], ["O", 0.782, 0.3125, 0.7923], ["O", 0.169, 0.8692, 0.6523], ["O", 0.206, 0.5288, 0.9186], ["O", 0.3599, 0.8251, 0.806], ["O", 0.0149, 0.5227, 0.9602], ["O", 0.336, 0.7152, 0.8596], ["Sc", 0.2137, 0.7827, 0.88], ["O", 0.3646, 0.8249, 0.6918], ["Ti", 0.3363, 0.1914, 0.794], ["Ti", 0.638, 0.2783, 0.8156], ["Sc", 0.4755, 0.4737, 0.8267], ["O", 0.3413, 0.6885, 0.9625], ["O", 0.9303, 0.475, 0.749], ["Ti", 0.1822, 0.6563, 0.9389], ["O", 0.354, 0.3931, 0.7039], ["O", 0.6004, 0.3154, 0.7378], ["O", 0.3428, 0.1641, 0.9602], ["O", 0.5975, 0.675, 0.8501], ["O", 0.9833, 0.4574, 0.6514], ["O", 0.631, 0.8824, 0.8103], ["O", 0.1736, 0.3554, 0.6502], ["Sc", 0.5103, 0.1712, 0.9419], ["Ti", 0.9745, 0.0128, 0.8883], ["O", 0.7093, 0.5183, 0.9092], ["Ti", 0.2341, 0.871, 0.7052], ["Ti", 0.3144, 0.4847, 0.6718], ["O", 0.6079, 0.8082, 0.753], ["O", 0.8055, 0.2909, 0.6984], ["O", 0.7916, 0.6314, 0.6496], ["O", 0.0572, 0.6979, 0.9135]]}, "definitions": "The barrier for holes is the channel's valence edge less the insulator's, and that for electrons is the insulator's conduction edge less the channel's. By our own rule, the glass's valence edge passes over one filled level for every 20 anions, which in oxides usually puts it 0.2 to 0.7 eV under the highest, and with nitrogen can put it further. Its conduction edge passes over up to as many empty levels that are spread over fewer than ten atoms.", "run_times": ["r²SCAN and HSE06 on the channel's crystal (4 atoms): 11 s on 16 vCPUs (Intel Xeon).", "melt, quench and vibrations of the glass with PET-MAD, 6 runs (114 atoms): 959 to 2,454 s each on 4 vCPUs (AMD EPYC, Intel Xeon).", "r²SCAN relaxation of the glass in the DFT code, 6 runs (114 atoms): 148 to 847 s each on 16 vCPUs (AMD EPYC).", "levels of the glass in the DFT code, once with HSE06 and twice with dielectric-dependent PBE0, 6 runs (114 atoms): 301 to 576 s each on 16 vCPUs (AMD EPYC, Intel Xeon).", "melt and quench of the insulator on the channel with PET-MAD, 10 runs (291 atoms): 641 to 2,564 s each on 16 vCPUs (AMD EPYC, Intel Xeon).", "r²SCAN relaxation of the stack in the DFT code, 10 runs (381 atoms): 397 to 714 s each on 16 vCPUs (AMD EPYC, Intel Xeon)."]}